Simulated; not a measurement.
{"formula": "Fe5IrPt2", "space_group": "I4/mmm", "property": "electric field gradients and quadrupole couplings", "method": {"name": "r²SCAN", "program": "dft", "known_error": "These runs use the DFT code's usual PAW data, as the ground state did."}, "notes": ["The gradients are for atoms at rest. Vzz is the tensor's principal value of largest size. A coupling is the size of eQVzz/h, for the isotope's tabulated quadrupole moment Q (Stone, IAEA, INDC(NDS)-0833, 2021). A site's number counts its element's sites in the structure's order.", "Spin–orbit coupling is left out, which can move the gradients at and beside Ir and Pt. In our tests it moved some heavy elements' by next to nothing, and Bi's in Bi₂Se₃ by over half.", "We haven't compared a gradient at Pt with measurement, so the known error doesn't cover it.", "The gradients are those of the magnetic state, whose order, uneven filling of the orbitals or slight distortion can give a site a gradient or an asymmetry that the structure's symmetry forbids. Where it makes a site's atoms differ, the largest is given. An NQR line leaves out the hyperfine field of that order, which would split it.", "The remaining notes are on the crystal's structure and ground state.", "r²SCAN puts the magnetic metals Cr, Fe and Co too low in energy beside many of their compounds, so one that has been made can seem unstable, most of all where that element is among its competing phases.", "The magnetic orders were compared without spin–orbit coupling, which is strong on Ir, and can change which is lowest.", "r²SCAN can give a metal moments that are too large, or that the real one lacks, and can choose the wrong order."], "caution": "Some of these results are doubtful; see the notes after them.", "values": {"sites": {"Fe1": {"Vzz_1e21_V_per_m2": 0.88, "asymmetry": 0.0}, "Fe2": {"Vzz_1e21_V_per_m2": 1.96, "asymmetry": 0.74}, "Ir": {"Vzz_1e21_V_per_m2": 3.56, "asymmetry": 0.0, "Vzz_axis": "along c", "isotope": "191Ir", "quadrupole_coupling_size_MHz": 70.3, "highest_NQR_line_MHz": 35.1}, "Pt": {"Vzz_1e21_V_per_m2": 5.87, "asymmetry": 0.19}}}, "structure": {"cell": {"a": 5.665, "c": 6.721}, "sites": [["Fe", "2a", 0, 0, 0], ["Fe", "8f", 0.25, 0.25, 0.25], ["Ir", "2b", 0, 0, 0.5], ["Pt", "4c", 0, 0.5, 0]], "relaxed_in": "r²SCAN", "starting_structure": "a calculated one from the Alexandria database"}, "ground_state": {"method": "r²SCAN", "program": "dft", "energy_above_hull_meV_per_atom": 54, "magnetic_order": "ferromagnetic"}, "notes_on_the_results": {"notes": ["At Ir, a coarser mesh of k-points changes the gradient by 8%.", "By Löwdin's projections in the DFT code, Ir's d orbitals hold 8.17 electrons, and dxy + dx²−y² − (dxz + dyz)/2 − dz² is −0.04, with z along the axis of Vzz. These counts move charge from anions to cations, so they compare only between sites with like neighbours, and to about 0.03 electron. A positive imbalance makes Vzz more positive, but uneven p orbitals, which aren't counted, often outweigh it.", "The gradient at Pt is what is left of large parts that cancel.", "The gradient at Ir is less sure than the known error says.", "At Fe1, Fe2 and Pt, a coarser mesh of k-points may change the gradient by up to a quarter, or by 0.04 × 10²¹ V/m² where it is small."]}, "run_times": {"this_property": ["r²SCAN single point with electric field gradients (8 atoms, 16×16×16 k-mesh, spin-polarised): 76 s on 16 vCPUs (Intel Xeon).", "r²SCAN single point with electric field gradients on a coarser k-mesh as a check (8 atoms, 12×12×12 k-mesh, spin-polarised): 65 s on 4 vCPUs (Intel Xeon).", "r²SCAN single point (8 atoms, 864 k-points, spin-polarised): 81 s on 4 vCPUs (AMD EPYC).", "Together these used 30 vCPU-minutes."]}}